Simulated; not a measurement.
{"formula": "Ca3Ru2O7", "space_group": "Cmc2_1", "property": "magnetic ground state among collinear orders", "method": {"name": "r²SCAN", "program": "dft", "known_error": "On oxides and halides that come out as metals without a U in our tests, it told rightly whether a magnet has a net moment or is an antiferromagnet in 25 of 44, and gave moments to 32 of 38 that have no magnetic order."}, "notes": ["The moments are spins alone, and a site's is that within a sphere whose radius is about 0.4 of its atom's shortest bond. That holds only a third to three quarters of a 4d or 5d ion's spin.", "A label such as O1 counts that element's sites, in the structure's order.", "Without a U, r²SCAN can turn an insulating oxide or halide with moments into a metal.", "r²SCAN can give a metal moments that are too large, or that the real one lacks, and can choose the wrong order."], "caution": "Some of these results are doubtful; see the notes after them.", "values": {"magnetic_order": "ferromagnetic", "kind_of_order_is_decided_in_this_method": false, "net_moment_μB_per_formula_unit": 4.0, "magnetisation_T": 0.32, "site_moments_μB": {"Ru": 1.13, "O1": 0.22, "O2": 0.13, "O3": 0.14, "O4": 0.09}, "spin_polarisation_at_fermi_level_percent": -100, "whole_band_gap_of_the_insulating_spin_eV": 1.48, "list_of_orders": [{"order": "parallel spins", "energy_meV_per_magnetic_atom": 0}, {"order": "spins opposed in none of the Ru–Ru pairs at 3.84 Å, none at 3.88 Å and all at 6.47 Å", "energy_meV_per_magnetic_atom": 0.1}, {"order": "spins opposed in none of the Ru–Ru pairs at 3.84 Å, all at 3.88 Å and half at 6.47 Å", "energy_meV_per_magnetic_atom": 35}, {"order": "spins opposed in 1/3 of the Ru–Ru pairs at 3.84 Å, half at 3.88 Å and all at 6.47 Å", "energy_meV_per_magnetic_atom": 41}, {"order": "spins opposed in all of the Ru–Ru pairs at 3.84 Å, all at 3.88 Å and none at 6.47 Å", "energy_meV_per_magnetic_atom": 118}]}, "measured": ["The measured magnetic order is antiferromagnetic, with ferromagnetic bilayers stacked antiferromagnetically, at 3.5 K, by neutron diffraction, on a single crystal (Bao et al., arXiv:0802.0713, 2008).", "The measured ordered moment of its Ru atoms is 1.8 ± 0.2 μB, at 3.5 K, by neutron diffraction, on a single crystal (Bao et al., arXiv:0802.0713, 2008).", "A real order can be non-collinear, or repeat over a longer distance than any of the few arrangements that are calculated.", "An ordered moment that is measured by neutrons includes the orbital part, and in an antiferromagnet is lowered by zero-point fluctuations of the spins, while a calculated one is the spin within a sphere.", "Measured: ordered moment 1.73 μB (bilayered Ruddlesden-Popper n=2, field-induced ferromagnetic state, single crystal, for Ru, magnetisation).", "Measured: ordered moment 1.8 μB (orthorhombic double-layered perovskite, AF-b phase, single crystal, for Ru, 3.5 K, magnetic neutron diffraction).", "Measured: ordered moment 1.95 μB (orthorhombic bilayer Ruddlesden-Popper, single crystal, for Ru, vibrating sample magnetometry)."], "structure": {"cell": {"a": 19.456, "b": 5.373, "c": 5.548}, "sites": [["Ca", "4a", 0, 0.2339, 0], ["Ca", "8b", 0.1883, 0.2431, 0.1151], ["Ru", "8b", 0.0988, 0.2525, 0.5595], ["O", "4a", 0, 0.3379, 0.5803], ["O", "8b", 0.0806, 0.052, 0.26], ["O", "8b", 0.1169, 0.4503, 0.8541], ["O", "8b", 0.1986, 0.1795, 0.5381]], "relaxed_in": "r²SCAN", "starting_structure": "a calculated one from the Materials Project"}, "ground_state": {"method": "r²SCAN", "program": "dft", "energy_above_hull_meV_per_atom": 7}, "notes_on_the_results": {"notes": ["By their coarse meshes of k-points, the list's energies can be several meV off.", "The polarisation is averaged over about 0.1 eV, and is negative since it favours the minority spin.", "Learned potentials relaxed some other structures of this formula and put them higher, and DFT didn't calculate them, so one may still be lower.", "The magnetic order is undecided, since the lowest states are too close to rank with confidence. One of them has opposed spins and no net moment, and the values are for another. The pairs that O bridges at over 140° are Ru–O–Ru at 3.84 Å (150 to 152°) and 3.88 Å (150°).", "This is the lowest state found from 20 collinear starts. The list's distances and energies, per Ru, are from rougher runs with fewer k-points, on the structure relaxed from parallel spins. With the full k-points, and relaxed only where that promised a gain, the best other state lies within 0.1 meV per Ru of it. The list leaves out further states, from +41 up.", "It is a half-metal, with its gap in the majority spin.", "The ground state leaves out spin–orbit coupling, which is strong on Ru, and can change or remove the moments, and with them the order and any gap."]}}